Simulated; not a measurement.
{"material": "Fm-3m TiC(100) on Fd-3m TiW(100) [bcc (100)]", "family": "joints between two conductors", "design": {"substrate": "TiW", "film": "TiC", "fit": 1}, "method": "One abrupt interface between two stoichiometric slabs in vacuum, at 0 K, with the film strained to the substrate. Indices are on the axes of each space group's standard setting. Each crystal was relaxed beforehand in r²SCAN+rVV10 in VASP. The learned potential PET-MAD ranked its faces and endings, and with D3 chose the arrangement, and but for magnetic metals and some other magnets set the film's thinning and inner displacements and each slab's far face, which DFT holds as they are. r²SCAN+rVV10 in our DFT code (PAW, 480 eV, dipole correction) relaxed up to 6 Å on each side of the interface, and the same atoms of each slab alone, for up to three pairs of endings. The values are those of the pair with the highest work of separation less the cost of its two cuts, which is the potential's less what the bare slabs gain in DFT.", "check_against_measurements": {"summary": "The works were compared with published values for 30 pairs. The 6 pairs of solid elements, whose values rest on estimated surface energies, were 0.27 J/m² off (root mean square), but the 24 of a metal on a carbide, nitride or boride, mostly measured as liquid drops and then raised by 28% (the median by which the solid metals' calculated surface energies exceed their liquids' measured surface tensions), were 1.3 J/m² too high on average, and their differences hardly beat predicting none (1.15 against 1.26 J/m²). The work functions of 41 faces, nearly all of elements, were 0.31 eV off, and 0.11 eV too low on average. Works between other compounds, and the distance, are unchecked. About a fifth of the library was added after this comparison: most of its magnets, ordered alloys and semimetals, every crystal of over 24 atoms, and those with Pr, Nd or a noble gas.", "properties": {"work of separation": {"bar": "missed, with an error in a change of 1.18 J/m², against a bar of 0.45 and 1.44 for predicting no change", "least_change_taken_as_resolved": "1.45 J/m²"}, "contact potential": {"bar": "missed, with an error in a change of 0.41 eV, against a bar of 0.30 and 0.82 for predicting no change", "least_change_taken_as_resolved": "0.45 eV"}}}, "warnings": ["TiW is a small ordered cell, which stands for a crystal whose mixed atoms are usually disordered.", "Nothing tests how far the two crystals would react in time, or whether this interface could be grown. Other faces, endings or oxygen contents can give very different values."], "substrate": {"formula": "TiW", "space_group": "Fd-3m", "lattice_lengths_A": [6.341, 6.341, 6.341], "face": "(100)", "cells_in_the_ending": 1, "outer_planes_before_relaxing": "TiW, TiW at 1.6 Å", "on_the_relaxed_bare_face": "each element's outermost atom lies at a depth of 0.0 Å for Ti and 0.3 Å for W", "bare_work_function_eV": 3.84}, "film": {"formula": "TiC", "space_group": "Fm-3m", "lattice_lengths_A": [4.326, 4.326, 4.326], "face": "(100)", "cells_in_the_ending": 1, "outer_planes_before_relaxing": "TiC, TiC at 2.2 Å", "on_the_relaxed_bare_face": "each element's outermost atom lies at a depth of 0.0 Å for C and 0.1 Å for Ti", "note": "The lattice lengths are the unstrained crystal's, and the bare levels the strained film's.", "bare_work_function_eV": 4.66}, "fit": "2 cells of TiC(100) on 1 of TiW(100), with [010] along [011], in 20.1 Å² and 40 atoms; the film is strained by +3.6% and +3.6% in the plane and −1.5% along its normal", "values": {"work_of_separation_J_per_m2": 5.02, "shortest_distance_across_A": 2.01, "contact_potential_eV": 0.82}, "standard_errors": {}, "definitions": {"work_of_separation_J_per_m2": "The energy to part the interface into two relaxed slabs, with the film still strained.", "shortest_distance_across_A": "The shortest distance between an atom of the substrate and one of the film.", "contact_potential_eV": "The film's work function less the substrate's, on the bare faces that join."}, "search": ["the learned potential PET-MAD, with D3's dispersion, relaxed 32 placings, and has a work of separation of 5.58 J/m² for this one", "TiW ends, before relaxing and in one cell of its face, in TiW, TiW at 1.6 Å", "TiC ends, before relaxing and in one cell of its face, in TiC, TiC at 2.2 Å", "TiW's indices are on its ordered cell's axes, and its (100) is the (100) face of its parent bcc"], "other_endings": [], "bonding": "shortest distance across 2.01 Å (C–Ti, the film's atom first); contacts within 1.17 times their covalent radii and 0.7 Å of both atoms' shortest: C–Ti 5.0 per nm² at 2.01 Å, C–W 5.0 per nm² at 2.05 Å, Ti–Ti 5.0 per nm² at 3.63 Å, Ti–W 5.0 per nm² at 3.66 Å", "structure": {"cell_A": [[4.484, 0.0, 0.0], [0.0, 4.484, 0.0], [0.0, 0.0, 38.4]], "symbols": "Ti W Ti W Ti W Ti W Ti W Ti W Ti W Ti W Ti C Ti C Ti C Ti C Ti C Ti C Ti C Ti C Ti C Ti C Ti C Ti C", "substrate_atoms": 16, "positions_from_the_learned_potential_A": [[2.25, 0.0, 7.34], [4.48, 2.24, 7.59], [2.24, 2.24, 8.92], [0.0, 4.48, 8.94], [4.48, 2.24, 10.51], [2.24, 4.48, 10.55], [0.0, 0.0, 12.12], [2.24, 2.24, 12.12], [2.24, 0.0, 13.68], [0.0, 2.25, 13.69], [2.24, 2.25, 15.3], [4.48, 0.01, 15.28], [4.48, 2.25, 16.87], [2.24, 0.01, 16.87], [0.0, 0.02, 18.42], [2.24, 2.26, 18.36], [2.24, 2.26, 30.97], [2.24, 0.02, 31.06], [2.24, 0.02, 28.92], [2.24, 2.26, 28.93], [2.24, 2.26, 26.8], [2.24, 0.02, 26.8], [2.24, 0.02, 24.67], [2.24, 2.26, 24.67], [2.24, 2.26, 22.54], [2.24, 0.02, 22.52], [2.24, 0.02, 20.47], [2.24, 2.26, 20.38], [0.0, 0.02, 30.97], [0.0, 2.26, 31.06], [0.0, 2.26, 28.92], [4.48, 0.02, 28.93], [4.48, 0.02, 26.8], [0.0, 2.26, 26.8], [4.48, 2.26, 24.67], [4.48, 0.02, 24.67], [4.48, 0.02, 22.56], [4.48, 2.26, 22.52], [4.48, 2.26, 20.47], [4.48, 0.02, 20.42]], "relaxed_positions_A": [[2.25, 0.0, 7.34], [4.48, 2.24, 7.59], [2.24, 2.24, 8.92], [0.0, 4.48, 8.94], [4.48, 2.24, 10.51], [2.24, 4.48, 10.55], [0.0, 0.0, 12.12], [2.24, 2.24, 12.12], [2.24, 0.0, 13.67], [0.0, 2.24, 13.66], [2.24, 2.25, 15.27], [4.48, 0.01, 15.28], [4.48, 2.25, 16.87], [2.24, 0.01, 16.85], [-0.0, 0.01, 18.41], [2.24, 2.25, 18.31], [2.24, 2.25, 30.98], [2.24, 0.01, 31.07], [2.24, 0.01, 28.93], [2.24, 2.25, 28.94], [2.24, 2.26, 26.81], [2.24, 0.01, 26.82], [2.24, 0.01, 24.69], [2.24, 2.26, 24.68], [2.24, 2.25, 22.58], [2.24, 0.01, 22.54], [2.24, 0.01, 20.51], [2.24, 2.25, 20.36], [-0.0, 0.01, 30.98], [-0.0, 2.26, 31.07], [-0.0, 2.26, 28.93], [4.48, 0.01, 28.94], [4.48, 0.01, 26.81], [0.0, 2.25, 26.82], [4.48, 2.26, 24.69], [4.48, 0.01, 24.68], [4.48, 0.01, 22.59], [4.48, 2.25, 22.53], [4.48, 2.25, 20.5], [4.48, 0.01, 20.42]], "largest_force_eV_per_A": 0.068}, "run_times": ["structure search with the learned potential PET-MAD and D3 (40 atoms): 86 s on 16 vCPUs (AMD EPYC).", "r²SCAN+rVV10 relaxation of a slab in our DFT code, 3 runs (16 to 40 atoms): 24 to 70 s each on 16 vCPUs (AMD EPYC, Intel Xeon).", "r²SCAN+rVV10 single point of a slab in our DFT code, 3 runs (16 to 40 atoms): 19 to 142 s each on 16 vCPUs (AMD EPYC, Intel Xeon)."]}